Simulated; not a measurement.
{"property": "core-level binding energies and their shifts (XPS)", "surface": "bare Si₀.₅Ge₀.₅(100), with buckled dimers (p(2×2))", "species": "RuO4 (ruthenium tetroxide), after a reaction on the surface. It is split into ORu (bonded to the surface's Ge and Si), 2 × O (bonded to the surface's Ge and Si) and O (bonded to the surface's Si). Within the adsorbate 3 Ru–O bonds opened. Within the slab 3 Ge–Si, 3 Ge–Ge and 1 Si–Si bonds opened and 3 Ge–Ge bonds formed.", "structure_from": "r²SCAN+rVV10 in our DFT code relaxed it, after a search with a learned potential. That search was for the whole adsorbate and met this product on the way, so other products may lie lower, and the barrier to it wasn't calculated. In that functional it lies at -7.43 eV from the clean slab and the free adsorbate.", "series": ["Core levels of the products of the adsorption of compounds of Ru on bare Si₀.₅Ge₀.₅(100), with buckled dimers (p(2×2)), changing the ligands", "Core levels of the products of the adsorption of RuO4 on the bare (100) faces of group IV, changing the crystal", "Core levels of the products of the adsorption of RuO4 on Si₀.₅Ge₀.₅(100), changing how the surface is ended"], "slab": "The slab was cut from the bulk crystal, with 7 atomic layers and an H-capped back. The lowest 2 layers and their H are held. Here its cell has 28 Si, 28 Ge, 16 H, Ru and 4 O in all, on 1.22 nm², which makes 0.82 of the added species per nm². The alloy is one random arrangement, with each layer half Ge and every dimer Si–Ge, whereas Ge gathers at a real face.", "definition": "A binding energy is the energy that takes one electron out of that atom's core shell, with the other electrons relaxed and the nuclei held, as in the main line of an X-ray photoelectron spectrum (XPS). It counts from the clean face's vacuum level, with the substrate's own lines held where they are on the clean face, as spectra are aligned in practice. A measured spectrum counts from the sample's Fermi level, and so lies several eV lower, so it's the distances between the lines here, the substrate's included, that compare with one. A shift is this line less the other, so that a positive one is a higher binding energy. Its initial-state part is the change in the depth of the shell's Kohn–Sham level without a hole, and its final-state part is the rest, which is negative where the hole is better screened. Satellites, multiplets and vibrations are left out.", "method": "Plane-wave PAW DFT in VASP 6.6.1, in r²SCAN, HSE06 and PBEsol, all on that one structure, with a cutoff of 450 eV, real-space projectors, Gaussian smearing of 0.05 eV, a shifted 2×2 mesh, and the Coulomb kernel cut off across the vacuum. The PAW files are Si_GW, Ge_d, H, Ru and O. Each energy is the difference of two self-consistent total energies, with and without the hole (ΔSCF). The hole is spherical and has no spin, and the rest of the core is frozen. The runs have no spin. The electron leaves the slab. Our own classical correction turns the thin slab, with a hole in every cell, into a thick solid with one hole. It treats the hole as a charge in a layered dielectric (after Komsa and Pasquarello, Phys. Rev. Lett. 110, 095505, 2013), whose permittivity is the slab's own answer to a field in r²SCAN. With a hole the bands' fillings are held, with few or no empty bands, so VASP's warnings of too few bands and of their order are expected. The energy is minimised until a step gains under 3 meV, or for at most 16 steps (twice, if those still gain over 30), in PBEsol from the ground state's orbitals, and then in each other functional from the last one's. That aims at the state which grows out of the ground state, though where the hole pulls an empty level down, electrons can drift into it. Ge's 3d shell is in the valence, so a hole in its 3p shell stands in for one in 3d. HSE06 took one point of that mesh, plus r²SCAN's change from there to the whole mesh. Charges are Bader's, from critic2, and count the hole's own. They're only a rough guide to a shift, since a hole makes its atom's basin swell, and the border between two atoms of one element moves easily. So a species' gain of Bader electrons overstates what the hole draws from the slab, most of all where its atom is bonded to the surface. A bond here is a distance within about 0.4 Å of the sum of two covalent radii.", "scale": "The calculation gives only differences, so each functional is made to match one measured line of each element, which no shift depends on: Ru 3d5/2 at 280 eV from the Fermi level in ruthenium (as given by the X-Ray Data Booklet), with HSE06 made to match r²SCAN on RuCp2 gas instead; O 1s at 539.9 eV in H2O gas (as given by Ozaki et al., 2016); Ge 3d5/2 at 36.85 eV in GeH4 gas (our estimate from the unresolved doublet's 36.9 eV in Perry and Jolly, 1973, on a later calibration); Si 2p3/2 at 107.1 eV in SiH4 gas (our estimate from the 107.3 eV that Ozaki et al., 2016 give for Si 2p, which we take for the doublet's centre). ", "known_errors": "Our lab check was on bare and ended faces of Si, Ge, diamond and SiC, small organic molecules on Si and Ge, and bare III–V faces. r²SCAN missed 31 measured shifts between two lines of one element in one sample by 0.12 eV on average, or 25% of their mean size (HSE06 by 0.12 eV and PBEsol by 0.14 eV), and by 0.6 at most, and had the right sign in 24 of the 25 of 0.2 eV or more. It missed 6 distances between lines of unlike elements by 0.17 eV on average, or 0.06% (HSE06 by 0.16 eV and PBEsol by 0.24 eV), and by 0.3 at most. In a change of those from one species or surface to another it missed by 0.23 eV, or 25% of the changes' mean size. That met our own marks. It had no case like this one, with such a species on this sort of substrate, so these values' errors may be larger. A transition metal's own line in a compound is less sure: r²SCAN missed 6 measured shifts of Ti, Cr, Fe and Co between gases by 0.45 eV on average, or 18% (HSE06 by 0.30 eV). The scale of Ru is set in a metallic crystal, and carries over to other materials less well. On such scales r²SCAN's binding energies of gases were off from measurements by -0.1 to +0.1 eV for Sn, -1.2 to -0.3 eV for Ti, -1.1 to -0.3 eV for Cr, +0.3 to +0.4 eV for Fe and +0.2 to +0.9 eV for Co (at most 0.3%), and no other element was tested. A distance between such a line and another element's has that error too, and shifts between like compounds should be surer. On the molecules by which we chose the PAW files, r²SCAN's shifts differed on average from those of all-electron PySCF, whose whole core relaxes, by 0.34 eV for Ru (5%; 3 molecules; 0.07 eV in the final-state part alone), 0.03 eV for O (2%; 8 molecules; 0.05 eV in the final-state part alone), 0.04 eV for Ge (1%; 5 molecules; 0.10 eV in the final-state part alone) and 0.18 eV for Si (7%; 6 molecules; 0.11 eV in the final-state part alone). In tests on a few insulators and semiconductors, a line moved by 0.03 eV on average and 0.16 at most with the holes twice as far apart, at the same coverage (21 holes, in PBEsol); by 0.03 eV on average and 0.10 at most with a thicker slab (9 holes, in PBEsol); by 0.01 eV on average and 0.08 at most with a finer k-mesh (15 holes, in PBEsol); by 0.03 eV on average and 0.13 at most with a cutoff of 600 eV and exact projectors (9 holes, in r²SCAN). Between our thin slabs of one compound, the distance of the substrate's own lines from each other varies by up to about 0.4 eV (0.7 in SrTiO₃). No shift of a surface species from a free molecule was checked against measurements, and such a one also has the error of the face's vacuum level. The lines are for this coverage, and include the field of the species in the other cells. In three PBEsol tests outside metals, a quarter of the coverage moved a line by 0.14 to 0.37 eV, or 14 to 27% of the species' change to the vacuum level. A line also depends on its structure: bonds 0.02 Å shorter moved one molecule's Hf 4f by 0.22 eV.", "not_calculated": "The lines of 6 further sorts of atom in or beside the species.", "substrate": {"about": "Its own lines are of a hole on one atom near the clean slab's middle, which is only 4 Å under its outermost atoms, moved by their initial-state shifts to the mean of that element's atoms there.", "binding_energy_eV": {"Si 2p3/2": {"r²SCAN": 104.21, "HSE06": 104.23, "PBEsol": 104.29}, "Ge 3d5/2": {"r²SCAN": 33.92, "HSE06": 33.94, "PBEsol": 33.93}}, "standard_deviation_of_those_atoms'_levels_in_r²SCAN_eV": {"Si": 0.13, "Ge": 0.08}, "electronic_permittivity_in_the_slab's_middle_in_r²SCAN": 14.7, "change_of_the_vacuum_level_from_the_clean_face's_in_r²SCAN_eV": 0.09}, "lines": [{"line": "Ru 3d5/2", "atom": "Ru1", "which_is": "Ru in O3Ru, bonded to 3 O, and to Si and 2 Ge of the surface", "atoms_like_it_with_itself": 1, "bond_lengths_ang": {"O": [2.01, 2.26, 2.34], "surface Si": [2.23], "surface Ge": [2.5, 2.51]}, "height_over_the_clean_face's_outermost_heavy_atom_ang": -1.0, "binding_energy_eV": {"r²SCAN": 284.61, "HSE06": 284.45, "PBEsol": 284.39}, "shifts": [{"from": "free RuO4's Ru bonded to 4 O", "eV": {"r²SCAN": -11.04, "HSE06": -11.76, "PBEsol": -10.45}, "initial-state_part_in_r²SCAN_eV": -7.36, "final-state_part_in_r²SCAN_eV": -3.68}], "in_r²SCAN": {"bader_charge_without_and_with_the_hole_e": [0.16, -0.07], "species'_gain_of_bader_electrons_with_the_hole": 1.08, "correction_for_the_hole's_images_already_included_eV": 2.21}}, {"line": "O 1s", "atom": "O2", "which_is": "O in O3Ru, bonded to Ru, and to Si and Ge of the surface", "atoms_like_it_with_itself": 2, "bond_lengths_ang": {"Ru": [2.26], "surface Si": [1.72], "surface Ge": [1.85]}, "height_over_the_clean_face's_outermost_heavy_atom_ang": -2.1, "binding_energy_eV": {"r²SCAN": 535.39, "HSE06": 535.23, "PBEsol": 535.46}, "shifts": [{"from": "free RuO4's O bonded to Ru", "eV": {"r²SCAN": -3.93, "HSE06": -4.15, "PBEsol": -3.96}, "initial-state_part_in_r²SCAN_eV": -1.99, "final-state_part_in_r²SCAN_eV": -1.94}], "in_r²SCAN": {"bader_charge_without_and_with_the_hole_e": [-1.42, -0.9], "species'_gain_of_bader_electrons_with_the_hole": 0.57, "range_of_the_like_atoms'_initial-state_shifts_from_this_one_eV": [0.0, 0.28], "correction_for_the_hole's_images_already_included_eV": 2.18}}, {"line": "O 1s", "atom": "O3", "which_is": "O, bonded to 2 Si of the surface", "atoms_like_it_with_itself": 1, "bond_lengths_ang": {"surface Si": [1.63, 1.66]}, "height_over_the_clean_face's_outermost_heavy_atom_ang": 0.1, "binding_energy_eV": {"r²SCAN": 536.46, "HSE06": 536.35, "PBEsol": 536.41}, "shifts": [{"from": "free RuO4's O bonded to Ru", "eV": {"r²SCAN": -2.85, "HSE06": -3.03, "PBEsol": -3.0}, "initial-state_part_in_r²SCAN_eV": -1.31, "final-state_part_in_r²SCAN_eV": -1.54}], "in_r²SCAN": {"bader_charge_without_and_with_the_hole_e": [-1.64, -0.99], "species'_gain_of_bader_electrons_with_the_hole": 0.27, "correction_for_the_hole's_images_already_included_eV": 2.25}}, {"line": "O 1s", "atom": "O4", "which_is": "O in O3Ru, bonded to Ru, and to Si of the surface", "atoms_like_it_with_itself": 1, "bond_lengths_ang": {"Ru": [2.01], "surface Si": [1.62]}, "height_over_the_clean_face's_outermost_heavy_atom_ang": 0.3, "binding_energy_eV": {"r²SCAN": 534.14, "HSE06": 533.88, "PBEsol": 534.35}, "shifts": [{"from": "free RuO4's O bonded to Ru", "eV": {"r²SCAN": -5.18, "HSE06": -5.51, "PBEsol": -5.06}, "initial-state_part_in_r²SCAN_eV": -3.21, "final-state_part_in_r²SCAN_eV": -1.97}], "in_r²SCAN": {"bader_charge_without_and_with_the_hole_e": [-1.31, -0.82], "species'_gain_of_bader_electrons_with_the_hole": 0.58, "correction_for_the_hole's_images_already_included_eV": 2.28}}, {"line": "Ge 3d5/2", "atom": "Ge5", "which_is": "surface Ge bonded to 2 Ge and Si, and to O and Ru of the species", "atoms_like_it_with_itself": 1, "bond_lengths_ang": {"Ge": [2.48, 2.66], "Si": [2.66], "species O": [1.85], "species Ru": [2.51]}, "height_over_the_clean_face's_outermost_heavy_atom_ang": -2.7, "binding_energy_eV": {"r²SCAN": 34.48, "HSE06": 34.55, "PBEsol": 34.44}, "shifts": [{"from": "the substrate's own line", "eV": {"r²SCAN": 0.57, "HSE06": 0.62, "PBEsol": 0.52}, "initial-state_part_in_r²SCAN_eV": 0.57, "final-state_part_in_r²SCAN_eV": 0.0}], "in_r²SCAN": {"bader_charge_without_and_with_the_hole_e": [0.53, 0.34], "correction_for_the_hole's_images_already_included_eV": 2.17}}, {"line": "Si 2p3/2", "atom": "Si6", "which_is": "surface Si bonded to 2 Ge, and to O and Ru of the species", "atoms_like_it_with_itself": 1, "bond_lengths_ang": {"Ge": [2.6, 2.66], "species O": [1.66], "species Ru": [2.23]}, "height_over_the_clean_face's_outermost_heavy_atom_ang": -0.1, "binding_energy_eV": {"r²SCAN": 105.24, "HSE06": 105.37, "PBEsol": 105.21}, "shifts": [{"from": "the substrate's own line", "eV": {"r²SCAN": 1.03, "HSE06": 1.15, "PBEsol": 0.92}, "initial-state_part_in_r²SCAN_eV": 0.87, "final-state_part_in_r²SCAN_eV": 0.16}], "in_r²SCAN": {"bader_charge_without_and_with_the_hole_e": [1.32, 0.71], "correction_for_the_hole's_images_already_included_eV": 2.2}}, {"line": "Si 2p3/2", "atom": "Si7", "which_is": "surface Si bonded to Si and Ge, and to 2 O of the species", "atoms_like_it_with_itself": 1, "bond_lengths_ang": {"Si": [2.38], "Ge": [2.52], "species O": [1.62, 1.72]}, "height_over_the_clean_face's_outermost_heavy_atom_ang": -0.8, "binding_energy_eV": {"r²SCAN": 104.73, "HSE06": 104.66, "PBEsol": 104.74}, "shifts": [{"from": "the substrate's own line", "eV": {"r²SCAN": 0.52, "HSE06": 0.44, "PBEsol": 0.45}, "initial-state_part_in_r²SCAN_eV": -0.05, "final-state_part_in_r²SCAN_eV": 0.57}], "in_r²SCAN": {"bader_charge_without_and_with_the_hole_e": [1.69, 1.1], "correction_for_the_hole's_images_already_included_eV": 2.22}}, {"line": "Si 2p3/2", "atom": "Si8", "which_is": "surface Si bonded to Si and 2 Ge, and to O of the species", "atoms_like_it_with_itself": 1, "bond_lengths_ang": {"Si": [2.34], "Ge": [2.42, 2.42], "species O": [1.65]}, "height_over_the_clean_face's_outermost_heavy_atom_ang": -4.2, "binding_energy_eV": {"r²SCAN": 105.04, "HSE06": 105.05, "PBEsol": 105.03}, "shifts": [{"from": "the substrate's own line", "eV": {"r²SCAN": 0.83, "HSE06": 0.83, "PBEsol": 0.74}, "initial-state_part_in_r²SCAN_eV": 0.59, "final-state_part_in_r²SCAN_eV": 0.24}], "in_r²SCAN": {"bader_charge_without_and_with_the_hole_e": [1.05, 0.19], "correction_for_the_hole's_images_already_included_eV": 2.14}}], "agreement_of_the_functionals": {"shifts_whose_sign_they_agree_on": 8, "shifts_whose_sign_they_disagree_on": 0, "their_mean_span": "0.33 eV, or 10% of the shifts' mean size"}, "clean_face's_top_atoms'_binding_energies_in_r²SCAN_eV": ["Ge bonded to Si and 2 Ge, 0.0 Å deep: 33.40", "Si bonded to 3 Ge, 0.9 Å deep: 104.36", "Ge bonded to 2 Si and Ge, 0.0 Å deep: 33.38", "Ge bonded to 3 Si, 0.1 Å deep: 33.32", "Si bonded to Si and 2 Ge, 0.9 Å deep: 104.31", "Si bonded to 2 Si and Ge, 0.9 Å deep: 104.28", "Ge bonded to Si and 3 Ge, 1.5 Å deep: 33.81", "Si bonded to Si and 3 Ge, 1.6 Å deep: 104.17"], "structure": {"about": "In Å, with z along the outward normal. The atoms with lines are numbered, and the rest of the species and the slab's nearest atoms follow.", "cell_ang": [[11.067, 0.0, 0.0], [0.0, 11.067, 0.0], [0.0, 0.0, 21.0]], "atoms": ["Ru1 0.00 0.00 0.00", "O2 -1.83 0.77 -1.08", "O3 2.81 -1.78 1.13", "O4 -1.56 -0.18 1.25", "Ge5 0.64 -1.72 -1.71", "Si6 1.17 -1.68 0.89", "Si7 -2.75 0.06 0.18", "Si8 1.95 0.79 -3.25", "O 1.25 0.01 -1.98", "Si 4.24 -1.37 0.44", "Ge -2.57 2.08 -2.17", "Si 3.39 2.13 -1.98", "Si -3.68 -1.92 -0.76", "Ge 3.13 -0.72 -4.74", "Ge 0.42 1.96 -4.72", "Ge -1.02 -2.22 -3.49", "Ge 0.45 2.35 0.73", "Ge -4.67 1.43 1.07", "Ge 0.61 -4.21 1.02", "Ge 2.72 -3.33 -2.05", "Ge -3.88 0.62 -3.59", "Ge -3.87 3.26 -0.45", "Ge 6.00 -2.89 1.00", "Si -5.17 -0.79 -2.18", "Si -2.39 -3.46 -1.99", "Si -1.00 3.35 -3.44", "Si 4.76 0.63 -0.67", "Si 2.55 -5.16 -0.06"]}, "run_times": ["the ground state of a slab in VASP, in PBEsol and then r²SCAN, with its answer to a field (77 atoms): 919 s on 16 vCPUs (AMD EPYC).", "the ground state of a slab in VASP, in PBEsol and then r²SCAN and then HSE06 (77 atoms): 1,380 s on 16 vCPUs (AMD EPYC).", "a core hole of a slab in VASP, in PBEsol and then r²SCAN, 8 runs (77 atoms): 300 to 514 s each on 16 vCPUs (AMD EPYC, Intel Xeon).", "a core hole of a slab in VASP, in PBEsol and then r²SCAN and then HSE06, 8 runs (77 atoms): 768 to 2,181 s each on 16 vCPUs (AMD EPYC, Intel Xeon)."]}